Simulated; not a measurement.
{"formula": "CaPdSn3", "space_group": "I4mm", "property": "Mössbauer parameters", "of": {"nucleus": "119Sn"}, "method": {"name": "r²SCAN", "program": "dft", "known_error": "In our tests its isomer shifts missed 27 measured ones by 0.12 mm/s on average, and its splittings were typically a quarter off, and too large for tin(II)."}, "notes": ["The parameters are for atoms at rest. Velocities are for the γ ray of 23.87 keV. The splitting has the sign of eQVzz, for the excited level's tabulated quadrupole moment Q of −132 mb (Stone, IAEA, INDC(NDS)-0833, 2021). A site's number counts its element's sites in the structure's order.", "The isomer shift is against CaSnO₃ or SnO₂, from the density at the nucleus by a straight line that is fitted to the measured shifts of 27 sites. How well it ranks similar crystals hasn't been tested.", "Spin–orbit coupling is left out, which can move the gradients at and beside Sn. In our tests it moved some heavy elements' by next to nothing, and Bi's in Bi₂Se₃ by over half.", "The remaining notes are on the crystal's structure and ground state.", "r²SCAN puts grey tin, the reference for Sn, about 0.1 eV per atom too far below white tin, the metal (against the real difference in Mehl et al., arXiv:2010.07168). So a metal's formation energy can be about 0.1 eV too high for each Sn atom, as our fit to measured intermetallics also finds, with a wide scatter. That changes its energy above the hull only where elemental Sn is a competing phase."], "values": {"sites": {"Sn1": {"isomer_shift_mm_per_s": 2.07, "quadrupole_splitting_mm_per_s": 0.97, "Vzz_1e21_V_per_m2": -11.6, "asymmetry": 0, "Vzz_axis": "along c (towards a neighbouring Pd)"}, "Sn2": {"isomer_shift_mm_per_s": 2.26, "quadrupole_splitting_mm_per_s": -1.25, "Vzz_1e21_V_per_m2": 15.1, "asymmetry": 0.14, "Vzz_axis": "at right angles to c"}}, "mean_isomer_shift_mm_per_s": 2.2}, "structure": {"cell": {"a": 4.703, "c": 11.547}, "sites": [["Ca", "2a", 0, 0, 0], ["Pd", "2a", 0, 0, 0.3684], ["Sn", "2a", 0, 0, 0.5914], ["Sn", "4b", 0, 0.5, 0.2574]], "relaxed_in": "r²SCAN", "starting_structure": "a guess, made by putting other elements into another crystal's structure, and relaxing or resizing it with learned potentials"}, "ground_state": {"method": "r²SCAN", "program": "dft", "energy_above_hull_meV_per_atom": 62, "magnetic_order": "none"}, "notes_on_the_results": {"notes": ["By Löwdin's projections, Sn1's valence shell holds 1.45 s and 2.87 p electrons, of which the p orbital along the axis of Vzz holds 1.01 electrons, and the two across it 0.93 each on average; Sn2's valence shell holds 1.51 s and 2.65 p electrons, of which the p orbital along the axis of Vzz holds 0.74 electrons, and the two across it 0.95 each on average. These counts move charge from anions to cations, so they compare only between sites with like neighbours, and to about 0.03 electron. In our tests such counts followed large changes of a gradient, but not always those of about 10%. In a few test crystals an s electron was worth about +3.6 mm/s of shift, and a p electron −0.4."]}, "run_times": {"this_property": ["r²SCAN single point with electric field gradients, 2 runs (5 atoms): 30 s (1,600 k-points) and 52 s (3,087 k-points) on 4 vCPUs (Intel Xeon).", "r²SCAN single point (5 atoms, 864 k-points): 24 s on 4 vCPUs (AMD EPYC).", "Together these used 7.1 vCPU-minutes."]}}